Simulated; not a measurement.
{"formula": "Ta3Al2C", "space_group": "P4_132", "property": "dilute substitutional solute", "of": {"solute": "Co"}, "method": {"name": "r²SCAN supercell, relaxed in a fixed cell and corrected for its strain", "program": "dft", "known_error": "In pure non-magnetic metals, plain r²SCAN missed 22 measured heats of solution by 0.13 eV on average and up to 0.5, 32 changes of volume by 0.6 Å³ and up to 3.8, with transition metals' the worst, and 18 bindings with a vacancy by 0.07 eV and up to 0.2, and all three heats at saturation were 0.3 to 0.7 eV too high; no compound was checked."}, "notes": ["One atom of Co took the place of one of Al or Ta or C in a supercell of 48 atoms that repeats every 10.0 Å, and the atoms were relaxed in the fixed cell. Each of three unlike sites was calculated.", "The values leave out spin–orbit coupling."], "values": {"replaces": "Al", "heat_of_solution_from_its_element_eV": -0.17, "chemical_potential_of_the_replaced_atom_for_that_heat_from_its_element_eV": -0.42, "heat_of_solution_at_saturation_eV": 0.9, "change_of_volume_Å3_per_solute_atom": -3.1, "solute_moment_μB": 1.0}, "structure": {"cell": {"a": 7.059}, "sites": [["Ta", "12d", 0.125, 0.2049, 0.4549], ["Al", "8c", 0.0704, 0.0704, 0.0704], ["C", "4a", 0.375, 0.375, 0.375]], "relaxed_in": "r²SCAN", "starting_structure": "a calculated one from the Materials Project"}, "ground_state": {"method": "r²SCAN", "program": "dft", "energy_above_hull_meV_per_atom": 0, "magnetic_order": "none"}, "notes_on_the_results": {"notes": ["Its heat of solution on Al is −0.17 eV, counted from ferromagnetic fcc Co (space group Fm-3m, lower in r²SCAN than its usual form), so dissolving it gives off heat. That is for the growth of the host that favours the solute most, with a chemical potential, counted from the element at 0 K, of −0.42 eV for Al, in equilibrium with solid Ta₂Al from the Materials Project and solid Ta₂C from the Materials Project. The heat would be 1.73 eV on Ta and 2.49 eV on C, in the growth that favours each. So those differences needn't be site preferences. The Co prefers the site of Al to that of Ta by 1.97 eV where the host is grown poorest in Al, the site of Al to that of Ta by 1.88 eV where it is poorest in Ta, and the site of Al to that of Ta by 1.95 eV where it is poorest in C. At saturation the heat on Al is 0.90 eV, with chemical potentials, counted from the elements at 0 K, of −1.07 eV for Co and −0.42 eV for Al, in equilibrium with solid Ta₂Al from the Materials Project, solid Ta₂C from the Materials Project and solid Ta₃CoAl₂C from the Materials Project. The higher the heat at saturation, the less dissolves. r²SCAN puts the magnetic metal Co too low in energy beside many of its compounds, so a heat that is counted from it may be some tenths of an eV too high, above all where the solute loses its moment.", "With the Co on Al, relaxing moves the nearest atoms: 3 Al by 0.14 Å inwards; 9 Ta by 0.01 Å inwards on average. The Co ends 0.05 Å off the site, and as nearest neighbours has 3 Al at 2.46 Å and 9 Ta at 2.86 to 3.01 Å. By the cell's stress and the host's bulk modulus, each atom of Co would shrink the crystal by 3.1 Å³, or 21% of a mean atom's volume. The Co has a moment of 0.99 μB. A real solute's may fluctuate or be screened, which this calculation can't show, and its size and heat depend on it. The cell has a net moment of 0.88 μB, along the solute's.", "On Ta the Co would change the volume by −5.3 Å³, has a moment of 1.48 μB, and has 2 C at 2.11 Å. On C it would change the volume by +13.8 Å³, has a moment of 0.82 μB, and has 6 Ta at 2.36 Å.", "No site between the atoms was calculated. Each cell was relaxed again after the Co had been pushed 0.3 Å off its place, so that no symmetry could hold it. That gained no more than 0.02 eV. A lower form may still have been missed. Zero-point motion and the entropy of vibrations are left out."]}, "run_times": {"this_property": ["Choice of a supercell: 2 s on 16 vCPUs (AMD EPYC).", "r²SCAN single point (24 atoms, 432 k-points): 13 s on 16 vCPUs (AMD EPYC).", "r²SCAN single point, 8 runs: from 11 s (24 atoms, 432 k-points) to 3.2 min (48 atoms, 6×6×6 k-mesh, spin-polarised) on 16 vCPUs, summing to 9.1 min.", "r²SCAN relaxation in a fixed cell, 12 runs (48 atoms, 3×3×3 k-mesh): from 21 s (5 steps) to 2.4 min (spin-polarised, 7 steps) on 16 vCPUs (AMD EPYC), summing to 11 min.", "Together these used 5.4 vCPU-hours.", "Its runs, timed or not, include those on the perfect crystal, but not any shared ones behind its elements' energies and its competing phases."]}}